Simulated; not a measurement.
{"formula": "NiMnVS4", "space_group": "Imma", "property": "magnetic ground state among collinear orders", "method": {"name": "r²SCAN", "program": "dft", "known_error": "On metals of V to Ni other than oxides and halides in our tests, it told rightly whether a magnet has a net moment or is an antiferromagnet in 82 of 96, made strong magnets' net moments 14% too large on average, and gave moments to 13 of 22 that have no magnetic order. Its competing phases and elements may have used any of our builds. Put on one zero, their energies agreed within 0.13 meV per atom in nine of ten, but about one magnetic run in fifty ended in another state."}, "notes": ["The moments are spins alone, and a site's is that within a sphere whose radius is about 0.4 of its atom's shortest bond.", "A label such as S1 counts that element's sites, in the structure's order.", "The polarisation is averaged over about 0.1 eV.", "Moments that are too large can reverse the polarisation's sign, as they do in iron.", "In our tests r²SCAN made most magnetic metals' net moments too large, a few by over half. A weak moment can be several times too large, and even a large one may not be real.", "Without a U, r²SCAN can turn an insulating sulfide or selenide with moments into a metal, as r²SCAN did GaV₄S₈ in our tests, though most such metals had no gap in HSE06 either."], "caution": "Some of these results are doubtful; see the notes after them.", "structure": {"cell": {"a": 6.773, "b": 7.013, "c": 9.896}, "sites": [["Ni", "4e", 0, 0.25, 0.6274], ["Mn", "4a", 0, 0, 0], ["V", "4c", 0.25, 0.25, 0.25], ["S", "8h", 0, 0.0081, 0.2447], ["S", "8i", 0.2444, 0.25, 0.0068]], "relaxed_in": "r²SCAN", "starting_structure": "a calculated one from the Alexandria database"}, "values": {"magnetic_order": "ferrimagnetic", "kind_of_order_is_decided_in_this_method": true, "net_moment_μB_per_formula_unit": 4.01, "magnetisation_T": 0.4, "site_moments_μB": {"Ni": -1.02, "Mn": 3.59, "V": 1.57, "S1": -0.12, "S2": -0.13}, "spin_polarisation_at_fermi_level_percent": 91, "list_of_orders": [{"order": "parallel spins on Mn and V with Ni opposed", "energy_meV_per_magnetic_atom": 0}, {"order": "spins opposed in all of the V–V pairs at 3.39 Å, half of the Mn–V pairs at 3.47 Å and none of the Mn–Mn pairs at 3.51 Å", "energy_meV_per_magnetic_atom": 79}, {"order": "spins opposed in none of the V–V pairs at 3.39 Å, half of the Mn–V pairs at 3.47 Å and all of the Mn–Mn pairs at 3.51 Å (0.8 μB on Ni)", "energy_meV_per_magnetic_atom": 86}, {"order": "Mn opposed to V (spins opposed in none of the V–V pairs at 3.39 Å, all of the Mn–V pairs at 3.47 Å and none of the Mn–Mn pairs at 3.51 Å) (0.7 μB on Ni)", "energy_meV_per_magnetic_atom": 128}]}, "ground_state": {"method": "r²SCAN", "program": "dft", "energy_above_hull_meV_per_atom": 0}, "notes_on_the_results": {"notes": ["By their coarse meshes of k-points, the list's energies can be several meV off.", "Spins are parallel out to 3.51 Å, and opposed in all of the Mn–Ni pairs at 4.02 Å and in all of the Ni–V pairs at 4.08 Å.", "This is the lowest state found from 31 collinear starts. The list's distances and energies, per Ni or Mn or V atom, are from rougher runs with fewer k-points, on the structure relaxed from parallel spins. With the two compared states relaxed and with the full k-points, the best other state whose large spins aren't parallel lies 76 meV per Ni or Mn or V atom higher. The list leaves out further states, from +90 up.", "It isn't a half-metal: the minority spin has a gap of 0.24 eV, but the Fermi level lies 0.12 eV below it."]}}